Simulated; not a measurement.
{"formula": "Mn2Ni3Si", "space_group": "P6_3/mmc", "property": "electric field gradients and quadrupole couplings", "method": {"name": "r²SCAN", "program": "our DFT code", "known_error": "In our tests on 74 crystals, none a known magnet or with a U, 83 quadrupole couplings lay typically 10% from the measured ones, but small ones can be far off, and in four salts with nearly degenerate d orbitals Fe's Mössbauer splittings were mostly 1.6 to 3 times too large."}, "notes": ["The gradients are for atoms at rest. Vzz is the tensor's principal value of largest size. A coupling is the size of eQVzz/h, for the isotope's tabulated quadrupole moment Q (Stone, IAEA, INDC(NDS)-0833, 2021).", "The gradient at Ni is less sure than the known error says. In our repeats of gradients over 0.3 × 10²¹ V/m² that passed our other checks, our DFT code's and VASP's sizes differed by over a quarter at 17 of 48 sites of Ni and 12 of 44 of Ir, against 4% of all others.", "The gradients are those of the magnetic state, whose order, uneven filling of the orbitals or slight distortion can give a site a gradient or an asymmetry that the structure's symmetry forbids. Where it makes a site's atoms differ, the largest is given. An NQR line leaves out the hyperfine field of that order, which would split it.", "The remaining notes are on the crystal's structure and ground state.", "r²SCAN can give a metal moments that are too large, or that the real one lacks, and can choose the wrong order.", "r²SCAN's large moments on Mn made several metals' volumes over 5% too large in our tests."], "caution": "Some of these results are doubtful; see the notes after them.", "values": {"sites": {"Mn": {"Vzz_1e21_V_per_m2": -2.48, "asymmetry": 0.0, "Vzz_axis": "along c (towards a neighbouring Mn)", "isotope": "55Mn", "quadrupole_coupling_size_MHz": 19.8, "highest_NQR_line_MHz": 5.94}, "Ni": {"Vzz_1e21_V_per_m2": -2.84, "asymmetry": 0.16, "isotope": "61Ni", "quadrupole_coupling_size_MHz": 11.1, "highest_NQR_line_MHz": 5.59}, "Si": {"Vzz_1e21_V_per_m2": -4.33, "asymmetry": 0.0}}}, "structure": {"cell": {"a": 4.761, "c": 7.286}, "sites": [["Mn", "4f", "1/3", "2/3", 0.0655], ["Ni", "6h", 0.8298, 0.6596, 0.25], ["Si", "2a", 0, 0, 0]], "relaxed_in": "r²SCAN", "starting_structure": "a calculated one from the Alexandria database"}, "ground_state": {"method": "r²SCAN", "program": "our DFT code", "energy_above_hull_meV_per_atom": 3, "magnetic_order": "antiferromagnetic"}, "notes_on_the_results": {"notes": ["By Löwdin's projections, Mn's d orbitals hold 5.54 electrons, and dxy + dx²−y² − (dxz + dyz)/2 − dz² is −0.02, with z along the axis of Vzz. These counts move charge from anions to cations, so they compare only between sites with like neighbours, and to about 0.03 electron. A positive imbalance makes Vzz more positive, but uneven p orbitals, which aren't counted, often outweigh it.", "At Ni and Si, a coarser mesh of k-points may change the gradient by up to a quarter, or by 0.04 × 10²¹ V/m² where it is small."]}, "run_times": {"this_property": ["Our DFT code, r²SCAN single point with electric field gradients, 2 runs (12 atoms, spin-polarised): 27 s (847 k-points) and 52 s (1,764 k-points) on 16 vCPUs (AMD EPYC).", "Our DFT code, r²SCAN single point (12 atoms, 847 k-points, spin-polarised): 35 s on 16 vCPUs (AMD EPYC).", "Together these used 30 vCPU-minutes."]}}